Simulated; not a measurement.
{"formula": "BeGaAlSe4", "space_group": "I-4", "property": "refractive index and optical absorption", "method": {"name": "r²SCAN by independent particles, moved to HSE06's gap, without excitons, local fields, phonons or spin–orbit coupling", "program": "dft", "known_error": "In our tests on 54 crystals with direct gaps over 1.2 eV, it missed the refractive index measured below the gap by 3% on average, while Abbe numbers were about a quarter too high, and absorption near the edge was often only half the measured."}, "notes": ["The onsets share the error of HSE06's gap. In our tests on 150 semiconductors to which it gave 1 to 4 eV, HSE06 missed the measured gap by 0.3 eV on average, and was up to about 1 eV too narrow in ionic ones.", "The remaining notes are on the crystal's structure and ground state.", "The gap in r²SCAN is typically 20 to 30% too narrow, by our tests."], "caution": "Some of these results are doubtful; see the notes after them.", "values": {"refractive_index_at_long_wavelengths": 2.47, "electronic_permittivity": 6.12, "refractive_index_at_589_nm": 2.61, "refractive_index_at_589_nm_by_polarisation": {"across c": 2.62, "along c": 2.61}, "birefringence_at_long_wavelengths": 0.003, "birefringence_at_589_nm": 0.006, "abbe_number": 14, "onset_of_direct_absorption_at_1_per_μm_eV": 3.38, "onset_above_band_gap_eV": 0.18, "onset_of_direct_absorption_at_10_per_μm_eV": 3.75, "direct_absorption_at_589_nm_per_μm": 0, "efficiency_of_an_ideal_solar_cell_0.5_μm_thick_by_direct_absorption_percent": 1.7}, "structure": {"cell": {"a": 5.38, "c": 10.846}, "sites": [["Be", "2a", 0, 0, 0], ["Ga", "2c", 0, 0.5, 0.25], ["Al", "2b", 0, 0, 0.5], ["Se", "8g", 0.2264, 0.2507, 0.8753]], "relaxed_in": "r²SCAN", "starting_structure": "a calculated one, made by putting other elements into a structure from the Materials Project or the Crystallography Open Database and relaxing it with the learned potential PET-OMat"}, "ground_state": {"method": "r²SCAN", "program": "dft", "energy_above_hull_meV_per_atom": 3, "magnetic_order": "none"}, "notes_on_the_results": {"notes": ["Every transition is moved up by 0.39 eV, which makes the least direct gap 3.31 eV, as in HSE06. The band gap in HSE06 is 3.20 eV, and without phonons nothing is absorbed between the two.", "The transition across r²SCAN's least direct gap, at Γ, is forbidden or nearly so: its Kane energy 2|p|²/m is under 0.01 eV. The first transition at that point whose mean Kane energy is 1 eV or more lies 0.06 eV higher.", "The polarisations' onsets lie close together: their spread, from where one reaches 1 per μm to where all do, is 0.08 eV.", "Up to 10 eV, the mean ε₂, smoothed by 0.1 eV, has peaks of 5.0 at 4.0 eV and 13 at 6.6 eV.", "Sunlight (AM1.5G) offers 1.1 mA/cm² above the band gap of 3.20 eV, of which a film 500 nm thick on a mirror, with no reflection at its front, absorbs 0.7 by direct transitions. With only the radiative loss of a perfect absorber with that gap, a film's efficiency would be 1.7%.", "Spin–orbit coupling, which is left out, narrows the least direct gap by 0.14 eV, and may move the onsets by as much."]}, "run_times": {"this_property": ["HSE06 single point with band energies (7 atoms, 75 k-points, bands at 4 k-points): 32 s on 16 vCPUs (Intel Xeon).", "r²SCAN single point with independent-particle optics (7 atoms, 128 k-points, 71 bands, k·p interpolation between the k-points): 44 s on 4 vCPUs (Intel Xeon).", "r²SCAN single point with independent-particle optics (7 atoms, 128 k-points, 1 k-point for the optics, 14 empty bands): 20 s on 4 vCPUs (Intel Xeon).", "Together these used 13 vCPU-minutes."]}}